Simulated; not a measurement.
{"formula": "RbCdAlF6", "space_group": "Imma", "property": "effective masses", "method": {"name": "r²SCAN without spin–orbit coupling or phonons, as the bare bands' conductivity masses, averaged over each edge's carriers at 300 K", "program": "The DFT code and BoltzTraP2 26.3.1", "known_error": "We have no test on bands as narrow as its holes', whose masses depend strongly on the functional, and whose real carriers often hop as small polarons, while in our tests the electrons' masses of 12 semiconductors were 8% off HSE06's."}, "notes": ["A carrier's mass is the harmonic mean over directions.", "The distance to the next band is the least at one k-point, among the states within 0.1 eV of the edge.", "Values are capped at 50 mₑ. A heavier mass is only rough, and the interpolation's noise can make it far too light.", "The remaining notes are on the crystal's structure and ground state.", "The gap of a halide in r²SCAN is typically 25 to 35% too narrow, by our tests."], "caution": "The crystal's structure or ground state is in some doubt; see the notes after the results.", "structure": {"cell": {"a": 7.183, "b": 7.478, "c": 9.969}, "sites": [["Rb", "4e", 0, 0.25, 0.5988], ["Cd", "4a", 0, 0, 0], ["Al", "4c", 0.25, 0.25, 0.25], ["F", "4e", 0, 0.25, 0.237], ["F", "4e", 0, 0.25, 0.89], ["F", "16j", 0.2422, 0.0807, 0.3777]], "relaxed_in": "r²SCAN", "starting_structure": "a calculated one from the Alexandria database"}, "values": {"electron_mass_mₑ": 0.64, "electron_masses_by_direction_mₑ": {"along b": 0.57, "along c": 0.67, "along a": 0.68}, "electron_density_of_states_mass_mₑ": 0.63, "effective_density_of_conduction_states_at_300_K_per_cm3": 1.3e+19, "conduction_bottom_at": "Γ", "distance_to_the_next_conduction_band_eV": 2.66, "hole_mass_mₑ": 4.1, "hole_masses_by_direction_mₑ": {"along b": 1.4, "along c": "over 50", "along a": "over 50"}, "hole_density_of_states_mass_mₑ": 8.9, "effective_density_of_valence_states_at_300_K_per_cm3": 6.6e+20, "valence_top_at": "Γ", "distance_to_the_next_valence_band_eV": 0.33}, "ground_state": {"method": "r²SCAN", "program": "dft", "energy_above_hull_meV_per_atom": 8, "magnetic_order": "none"}, "notes_on_the_results": {"notes": ["Holes, whose edge lies at Γ: 1.42 mₑ along b, 84 along c and 94 along a, with a harmonic mean of 4.14. Their density-of-states mass, with all bands and valleys, is 8.88 mₑ. At the edge's own wavevector, the next band lies 0.45 eV lower. Among the states within 0.1 eV of the edge, that vertical distance falls to about 0.33 eV.", "The remaining notes are on the crystal's structure and ground state.", "The crystal lies 8 meV per atom above another structure of this formula, one built by analogy with a form of RbCuAlF₆, in space group Pnma."]}, "run_times": {"this_property": ["r²SCAN single point with band energies (18 atoms, 45 k-points, bands at 38 k-points): 10 s on 4 vCPUs (AMD EPYC).", "r²SCAN single point with band energies, 4 runs (18 atoms, 45 k-points): from 18 s (bands at 230 k-points) to 29 s (bands at 320 k-points) on 16 vCPUs, summing to 83 s.", "BoltzTraP2, band interpolation and Boltzmann transport (18 atoms, 3 bands, 491 irreducible k-points): 3 s on 4 vCPUs (AMD EPYC).", "Together these used 23 vCPU-minutes."]}}